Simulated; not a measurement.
{"formula": "Li3Pm2YS6", "space_group": "C2/m", "property": "relaxed structure and formation energy", "method": {"name": "r²SCAN", "program": "our DFT code", "known_error": "On compounds of trivalent lanthanides with 4f in the core in our tests, it missed measured volumes by 1.5% and five formation enthalpies by 0.1 eV per atom on average. Its competing phases and elements may have used any of our builds. Put on one zero, their energies agreed within 0.13 meV per atom in nine of ten, but about one magnetic run in fifty ended in another state."}, "notes": ["A learned potential took the relaxation's first steps, and DFT finished it. No distortion of lower symmetry was looked for, except any that an order of spins or orbitals brings, so the crystal may be unstable against one.", "The hull is built from a list of measured and predicted phases of these elements, in the same method. Most of those were relaxed by a learned potential and then loosely by DFT, which in a few left the potential's cell as it was.", "The density takes Pm's mass number as 145.", "A label such as Li1 counts that element's sites, in the structure's order.", "Our list of phases has no other structure of this formula, so none was compared.", "Pm is calculated as trivalent, with its 4f electrons held in the core, so their moment and levels are left out. Its PAW file is pslibrary's, regenerated with an added f projector that was set by agreement with VASP.", "Holding 4f in the core leaves false steps in formation energy from one lanthanide to the next. The energy above the hull mostly cancels these steps. A frozen 4f shell overstates the lanthanides' contraction. In our r²SCAN tests against measured cells, insulators' volumes were typically 2% too large with Pr or Nd and 1 to 2% too small with Dy to Tm, against 0.5% too large with Y, La or Lu.", "Promethium has no stable isotope, so this crystal is radioactive.", "The gap in r²SCAN is usually too narrow, but the 4f levels that are left out, above all Pr's and Tb's, can really lie inside a wide gap, and make the real one narrower still."], "values": {"formation_energy_eV_per_atom": -2.08, "energy_above_hull_meV_per_atom": 4, "band_gap_eV": 2.22, "gap_is_direct": false, "least_direct_gap_eV": 2.65, "density_g_per_cm3": 3.83, "volume_Å3_per_atom": 21.37, "magnetic_order_without_4f_moments": "none", "dimensions_of_bonding": 3, "is_polar": false, "nearest_neighbours_Å": {"Li–S": 2.7, "Y–S": 2.74, "Pm–S": 2.81}, "neighbours": {"Li1": "6 S (4 at 2.75 and 2 at 2.80 Å) [LiS₆ octahedron, angles 87 to 93°]", "Li2": "6 S (2 at 2.70, 2 at 2.74 and 2 at 2.87 Å) [LiS₆ octahedron, angles 85 to 93°]", "Pm": "6 S at 2.81 Å [PmS₆ octahedron]", "Y": "6 S (2 at 2.74 and 4 at 2.75 Å) [YS₆ octahedron]", "S1": "3 Li (2 at 2.70 and 1 at 2.80 Å), 1 Y at 2.74 Å and 2 Pm at 2.81 Å", "S2": "3 Li (1 at 2.74, 1 at 2.75 and 1 at 2.87 Å), 1 Y at 2.75 Å and 2 Pm at 2.81 Å"}, "shortest_distances_of_other_pairs_Å": {"Li–Y": 3.82, "Li–Li": 3.84, "Li–Pm": 3.86, "Pm–Pm": 3.98, "Pm–Y": 3.99}, "lowest_mixture_of_other_formulas": [{"formula": "Pm2S3", "space_group": "Pnma", "share_of_atoms": 0.417, "formation_energy_eV_per_atom": -2.397, "structure_is_by_analogy": true}, {"formula": "LiYS2", "space_group": "R-3m", "share_of_atoms": 0.333, "formation_energy_eV_per_atom": -2.123, "structure_is_from": "the Materials Project"}, {"formula": "Li2S", "space_group": "Fm-3m", "share_of_atoms": 0.25, "formation_energy_eV_per_atom": -1.511, "structure_is_from": "the Materials Project"}], "energy_above_that_mixture_meV_per_atom": 4}, "structure": {"cell": {"a": 6.906, "b": 11.975, "c": 6.611, "beta": 110.25}, "sites": [["Li", "2a", 0, 0, 0], ["Li", "4g", 0, 0.3397, 0], ["Pm", "4h", 0, 0.1671, 0.5], ["Y", "2d", 0, 0.5, 0.5], ["S", "4i", 0.2571, 0, 0.7521], ["S", "8j", 0.247, 0.3371, 0.7533]], "relaxed_in": "r²SCAN", "before_relaxation": {"source": "a calculated one from the Alexandria database", "space_group": "C2/m", "cell": {"a": 6.913, "b": 11.983, "c": 6.609, "beta": 110.28}, "sites": [["Li", "2a", 0, 0, 0], ["Li", "4g", 0, 0.3389, 0], ["Pm", "4h", 0, 0.1671, 0.5], ["Y", "2d", 0, 0.5, 0.5], ["S", "4i", 0.257, 0, 0.7531], ["S", "8j", 0.2477, 0.3367, 0.7541]]}}, "notes_on_the_results": {"notes": ["Through its 6 S, each Li shares edges with 6 Li, 4 Pm and 2 Y, and corners with 4 Pm and 2 Y. Through its 6 S, Pm shares edges with 6 Li, 3 Pm and 3 Y, and corners with 6 Li. Through its 6 S, Y shares edges with 6 Li and 6 Pm, and corners with 6 Li.", "The formation energy is relative to bcc Li, double hcp Pm, hcp Y (ferromagnetic in r²SCAN, unlike the real metal; the moments lower that metal by about 40 meV per Y atom) and orthorhombic S₈.", "No moments survive from a start with parallel spins.", "The band gap is indirect, from Γ to the zone-boundary point k = (0, 1, 0). The least direct gap lies at the zone-boundary point k = (0.5, 0.5, −0.5). Here k is in the reciprocal axes of the conventional cell."]}, "run_times": {"relaxation_and_ground_state": ["The learned potential PET-OMat, first guess at the structure, which DFT may not use (12 atoms): 11 s on 4 vCPUs (AMD EPYC).", "Our DFT code, r²SCAN single point, 2 runs (12 atoms): 21 s (36 k-points, spin-polarised) and 31 s (180 k-points) on 4 vCPUs (Intel Xeon).", "Our DFT code, r²SCAN relaxation (12 atoms, 36 k-points, 6 steps): 19 s on 4 vCPUs (Intel Xeon).", "Our DFT code, r²SCAN single point with band energies (12 atoms, 36 k-points, bands at 97 k-points): 17 s on 16 vCPUs (Intel Xeon).", "Our DFT code, r²SCAN single point with band energies, 2 runs (12 atoms, 36 k-points): 18 s (bands at 34 k-points) and 27 s (bands at 47 k-points) on 4 vCPUs (Intel Xeon).", "Together these used 13 vCPU-minutes."]}}